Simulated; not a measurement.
{"formula": "Sr2GeF8", "space_group": "C2/m", "property": "spin–orbit splittings at the band edges", "method": {"name": "r²SCAN with spin–orbit coupling", "program": "dft", "known_error": "In our tests on 11 semiconductors with no atom heavier than tellurium, r²SCAN's split-off energies were typically 5% under the measured ones (in Carrier and Wei, arXiv:cond-mat/0403409), while its gaps are usually too narrow, and its spin splittings have had only one test against measurement (Sakano et al., arXiv:1205.3005)."}, "notes": ["The bands, and so the gap, were made self-consistent with spin–orbit coupling, with no atom moved.", "The crystal has an inversion, which with time reversal keeps every level twofold, so no band's spins are split.", "The remaining notes are on the crystal's structure and ground state.", "The gap of a halide in r²SCAN is typically 25 to 35% too narrow, by our tests."], "values": {"r²SCAN_gap_without_the_coupling_eV": 6.3, "r²SCAN_gap_with_the_coupling_eV": 6.3, "valence_top_at": "Γ", "conduction_bottom_at": "Γ", "valence_spin_splitting_meV": 0, "valence_spin_splitting_coefficient_α_eV_Å": 0, "conduction_spin_splitting_meV": 0, "conduction_spin_splitting_coefficient_α_eV_Å": 0}, "structure": {"cell": {"a": 9.854, "b": 7.479, "c": 4.677, "beta": 109.62}, "sites": [["Sr", "4i", 0.336, 0, 0.644], ["Ge", "2a", 0, 0, 0], ["F", "4i", 0.111, 0, 0.7727], ["F", "4i", 0.4069, 0, 0.1931], ["F", "8j", 0.1172, 0.1695, 0.242]], "relaxed_in": "r²SCAN", "starting_structure": "a calculated one from the Alexandria database"}, "ground_state": {"method": "r²SCAN", "program": "dft", "energy_above_hull_meV_per_atom": 22, "magnetic_order": "none"}, "notes_on_the_results": {"notes": ["Without the coupling, neither edge is a threefold level that lies clear of the other bands, so no split-off energy is given."]}, "run_times": {"this_property": ["r²SCAN+SOC single point with band energies (11 atoms, 60 k-points, with a search for the band edges over many further k-points): 16 s on 16 vCPUs (AMD EPYC)."]}}